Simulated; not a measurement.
{"formula": "C7H7FN2S", "space_group": "P2_1/c", "property": "orbital make-up of the electronic states", "method": {"name": "r²SCAN+rVV10, with Löwdin's projections of the states", "program": "our DFT code", "known_error": "In our tests on 61 crystals, our DFT code and VASP agreed within 0.05 eV on a centre and 1 point on a share nine times in ten, but another choice of orbitals often changes a share by 10 to 60% of itself, and typically moves a centre by 0.1 eV, or by 0.3 for an early metal's d and 0.7 for a metal's p."}, "notes": ["Our DFT code projects the states on free atoms' orbitals, made orthogonal by Löwdin's method, and our own script averages over energy, so counts and shares are approximate.", "A shell's centre is the mean energy of the middle 80% of its filled states, over all its element's atoms, and its marks are the means around their 10% and 90% points. Its count includes its share of the bonds, so a formally empty shell has one too.", "Energies are from the valence-band top, and states are counted down to −12 eV. A shell may have gaps between its marks, so its centre is a mean and needn't be a level. Weight in a distant band can pull a mark far out, and the centre too.", "The shares of the highest filled and the lowest empty state are means over any states that are degenerate with them. Those within 0.3 eV can differ, since a flatter band nearby can outweigh that state.", "The rest of the states lies in shells that aren't named, such as most elements' outer s, or in no orbital, as between the atoms.", "The remaining notes are on the crystal's structure and ground state.", "In a crystal of molecules, the gap in r²SCAN+rVV10 was typically 35 to 45% narrower than by G₀W₀ in our tests."], "caution": "Some of these results are doubtful; see the notes after them.", "structure": {"cell": {"a": 9.007, "b": 9.672, "c": 8.458, "beta": 94.44}, "sites": [["C", "4e", 0.0677, 0.2516, 0.3877], ["C", "4e", 0.1179, 0.1171, 0.399], ["C", "4e", 0.151, 0.1458, 0.9687], ["C", "4e", 0.2492, 0.08, 0.487], ["C", "4e", 0.2842, 0.179, 0.0541], ["C", "4e", 0.322, 0.6319, 0.1337], ["C", "4e", 0.3342, 0.1851, 0.5616], ["H", "4e", 0.036, 0.7254, 0.6807], ["H", "4e", 0.1124, 0.0396, 0.9631], ["H", "4e", 0.2757, 0.6188, 0.8966], ["H", "4e", 0.3145, 0.0388, 0.7753], ["H", "4e", 0.3455, 0.6173, 0.3738], ["H", "4e", 0.3514, 0.0994, 0.1149], ["H", "4e", 0.4399, 0.161, 0.626], ["N", "4e", 0.289, 0.5611, 0.9976], ["N", "4e", 0.3386, 0.563, 0.2698], ["S", "4e", 0.3413, 0.6932, 0.6304], ["F", "4e", 0.0369, 0.0161, 0.3236]], "relaxed_in": "r²SCAN+rVV10", "starting_structure": "a measured one from the Crystallography Open Database"}, "values": {"filled_shells": {"C 2p": {"electrons_per_atom": 2.6, "centre_eV": -5.1, "lower_mark_eV": -9.8, "upper_mark_eV": -1.0}, "H 1s": {"electrons_per_atom": 0.6, "centre_eV": -6.62, "lower_mark_eV": -10.3, "upper_mark_eV": -3.5}, "N 2p": {"electrons_per_atom": 3.9, "centre_eV": -6.0, "lower_mark_eV": -10.4, "upper_mark_eV": -0.9}, "S 3p": {"electrons_per_atom": 4.5, "centre_eV": -1.14, "lower_mark_eV": -4.6, "upper_mark_eV": -0.1}, "F 2p": {"electrons_per_atom": 5.3, "centre_eV": -6.16, "lower_mark_eV": -9.4, "upper_mark_eV": -3.4}}, "shares_within_0.3_eV_of_the_valence_band_top_percent": {"S 3p": 65, "C 2p": 19, "N 2p": 13, "F 2p": 1, "the rest": 2}, "shares_within_0.3_eV_of_the_conduction_band_bottom_percent": {"C 2p": 75, "N 2p": 8, "S 3p": 6, "H 1s": 2, "the rest": 8}, "shares_of_the_highest_filled_state_percent": {"S 3p": 78, "C 2p": 11, "N 2p": 9, "H 1s": 1, "the rest": 1}, "shares_of_the_lowest_empty_state_percent": {"C 2p": 70, "N 2p": 10, "S 3p": 7, "H 1s": 3, "F 2p": 1, "the rest": 9}}, "ground_state": {"method": "r²SCAN+rVV10", "program": "our DFT code", "energy_above_hull_meV_per_atom": 231, "magnetic_order": "none"}, "notes_on_the_results": {"notes": ["What a shell has below the lowest energy that is counted, as in the 2s bands of N, O and F, is left out, so its count can be short. That limit may run through a band here, so the marks and centres of H 1s and N 2p may depend on it.", "The remaining notes are on the crystal's structure and ground state.", "Its volume ends 8% smaller than in the measured structure from which it began. The calculation leaves out thermal and zero-point expansion."]}, "run_times": {"this_property": ["Our DFT code, r²SCAN+rVV10 single point with density of states (72 atoms, 3×3×3 k-mesh, 294-point k-mesh for the density of states): 2.7 min on 16 vCPUs (Intel Xeon)."]}}